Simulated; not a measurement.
{"formula": "C10H13NO3", "space_group": "P-1", "property": "relaxed structure and formation energy", "method": {"name": "r²SCAN+rVV10", "program": "dft", "known_error": "On molecular and organic crystals with hydrogen in our tests, none with a Hubbard U, it put 14 formation energies 0.1 eV per atom below their measured enthalpies, and made volumes 5% too small, on average. Its competing phases and elements may have used any of our builds. Put on one zero, their energies agreed within 0.13 meV per atom in nine of ten, but about one magnetic run in fifty ended in another state."}, "notes": ["The hull is built from a list of measured and predicted phases of these elements, in the same method. Most of those were relaxed by a learned potential and then loosely by DFT, which in a few left the potential's cell as it was.", "The formation energy leaves out zero-point energy, which matters with so much hydrogen.", "The cohesive energy is relative to free atoms, and not to free molecules.", "An organic compound can lie far above the hull and still keep, since its bonds change only over high barriers.", "The groups are judged by their atoms' distances, and leave out bonds to metals.", "A label such as C1 counts that element's sites, in the structure's order.", "The formation energy is relative to graphite, H₂ molecules, O₂ molecules and N₂ molecules.", "Our list of phases has no other structure of this formula, so none was compared.", "In a crystal of molecules, the gap in r²SCAN+rVV10 was typically 35 to 45% narrower than by G₀W₀ in our tests."], "values": {"formation_energy_eV_per_atom": -0.274, "energy_above_hull_meV_per_atom": 186, "cohesive_energy_eV_per_atom": 4.75, "band_gap_eV": 2.58, "gap_is_direct": false, "least_direct_gap_eV": 2.65, "density_g_per_cm3": 1.45, "volume_Å3_per_atom": 8.29, "magnetic_order": "none", "covalent_groups_of_non_metals_per_formula_unit": {"C10H9NO": 1, "H2O": 2}, "dimensions_of_bonding": 0, "is_polar": false, "nearest_neighbours_Å": {"H–O": 0.98, "C–H": 1.08, "O–N": 1.32, "C–N": 1.33, "C–C": 1.38}, "neighbours": {"C1": "3 H at 1.09 Å and 1 C at 1.49 Å", "C2, C3, C6, C7 and C9": "1 H at 1.08 Å and 2 C at 1.38 to 1.41 Å (C–C–C 119 to 122°)", "C4 and C5": "3 C at 1.38 to 1.49 Å", "C8": "1 N at 1.39 Å and 2 C at 1.40 and 1.42 Å", "C10": "1 H at 1.08 Å, 1 N at 1.33 Å and 1 C at 1.39 Å (N–C–C 121°)", "H1, H2, H3, H4, H6, H9, H10, H12 and H13": "1 C at 1.08 to 1.09 Å", "H5, H8 and H11": "1 O at 0.98 Å, facing 1 O at 1.76 to 1.79 Å (O–H···O 160 to 171°)", "H7": "1 O at 0.99 Å, facing 1 O at 1.74 Å (O–H···O 173°)", "O1 and O2": "2 H at 0.98 to 0.99 Å (103 to 108° apart)", "O3": "1 N at 1.32 Å", "N": "1 O at 1.32 Å and 2 C at 1.33 and 1.39 Å"}, "lowest_mixture_of_other_formulas": [{"formula": "C", "share_of_atoms": 0.333}, {"formula": "NH3·H2O", "space_group": "Pbca", "share_of_atoms": 0.259, "formation_energy_eV_per_atom": -0.675}, {"formula": "H2O", "space_group": "R-3", "share_of_atoms": 0.222, "formation_energy_eV_per_atom": -1.067, "structure_is_from": "the Materials Project"}, {"formula": "CH4", "space_group": "I-43m", "share_of_atoms": 0.185, "formation_energy_eV_per_atom": -0.258, "structure_is_from": "the Materials Project"}], "energy_above_that_mixture_meV_per_atom": 186}, "structure": {"cell": {"a": 6.517, "b": 8.689, "c": 8.918, "alpha": 107.02, "beta": 109.54, "gamma": 93.6}, "sites": [["C", "2i", 0.1199, 0.0282, 0.2033], ["C", "2i", 0.1549, 0.7634, 0.3552], ["C", "2i", 0.1708, 0.6417, 0.4263], ["C", "2i", 0.2092, 0.0599, 0.3889], ["C", "2i", 0.2215, 0.9299, 0.4569], ["C", "2i", 0.2551, 0.681, 0.6025], ["C", "2i", 0.2834, 0.2169, 0.5016], ["C", "2i", 0.305, 0.9655, 0.6347], ["C", "2i", 0.3222, 0.8415, 0.7068], ["C", "2i", 0.3639, 0.2487, 0.6753], ["H", "2i", 0.0491, 0.0413, 0.856], ["H", "2i", 0.0923, 0.7316, 0.219], ["H", "2i", 0.1177, 0.1433, 0.1776], ["H", "2i", 0.1153, 0.5154, 0.3441], ["H", "2i", 0.1213, 0.36, 0.0699], ["H", "2i", 0.2198, 0.9574, 0.1416], ["H", "2i", 0.2011, 0.543, 0.9813], ["H", "2i", 0.2914, 0.7151, 0.99], ["H", "2i", 0.2818, 0.32, 0.4567], ["H", "2i", 0.2666, 0.5856, 0.659], ["H", "2i", 0.319, 0.3036, 0.013], ["H", "2i", 0.3883, 0.8754, 0.8428], ["H", "2i", 0.4257, 0.3706, 0.7671], ["O", "2i", 0.1562, 0.6322, 0.9371], ["O", "2i", 0.2715, 0.3964, 0.0784], ["O", "2i", 0.4433, 0.1595, 0.9044], ["N", "2i", 0.3716, 0.1276, 0.7397]], "relaxed_in": "r²SCAN+rVV10", "before_relaxation": {"source": "a measured one from the Crystallography Open Database", "space_group": "P-1", "cell": {"a": 6.69, "b": 8.863, "c": 9.115, "alpha": 107.22, "beta": 111.19, "gamma": 92.48}, "sites": [["C", "2i", 0.1111, 0.0285, 0.2077], ["C", "2i", 0.1583, 0.7701, 0.3612], ["C", "2i", 0.1793, 0.6522, 0.4326], ["C", "2i", 0.2055, 0.0616, 0.3929], ["C", "2i", 0.2244, 0.9345, 0.4614], ["C", "2i", 0.269, 0.6923, 0.6077], ["C", "2i", 0.2784, 0.2154, 0.5031], ["C", "2i", 0.3127, 0.9703, 0.6373], ["C", "2i", 0.3359, 0.8494, 0.7102], ["C", "2i", 0.3649, 0.2483, 0.6762], ["H", "2i", 0.0328, 0.0325, 0.8401], ["H", "2i", 0.0999, 0.742, 0.2455], ["H", "2i", 0.1048, 0.128, 0.1858], ["H", "2i", 0.1341, 0.5452, 0.365], ["H", "2i", 0.1629, 0.3603, 0.0776], ["H", "2i", 0.2011, 0.9687, 0.159], ["H", "2i", 0.203, 0.567, 0.958], ["H", "2i", 0.259, 0.705, 0.983], ["H", "2i", 0.2701, 0.3001, 0.4618], ["H", "2i", 0.283, 0.6113, 0.6545], ["H", "2i", 0.3261, 0.3195, 0.0206], ["H", "2i", 0.3954, 0.8753, 0.8257], ["H", "2i", 0.413, 0.354, 0.7473], ["O", "2i", 0.1405, 0.6327, 0.9311], ["O", "2i", 0.2778, 0.3966, 0.071], ["O", "2i", 0.4582, 0.1631, 0.9056], ["N", "2i", 0.3793, 0.1304, 0.7403]]}}, "measured": ["Measured at 98 K: a = 6.690 Å, b = 8.863 Å, c = 9.115 Å, α = 107.22°, β = 111.19° and γ = 92.48° (Stephens et al., Chemical communications (Cambridge, England), 2016; COD 7124817). The relaxed volume is 5.6% smaller. In the measured cell, the relaxed fractional coordinates put every atom but H within 0.12 Å of its measured place, and every H within 0.35 Å. A measured place of H is often rough, above all where it was found with X-rays, which hardly see H and put it too near the atom that it is bonded to."], "notes_on_the_results": {"notes": ["DFT reaches this structure both by itself and after a learned potential has taken the relaxation's first steps. No distortion of lower symmetry was looked for, except any that an order of spins or orbitals brings, so the crystal may be unstable against one.", "Its volume ends 6% smaller than in the measured structure from which it began. The calculation leaves out thermal and zero-point expansion.", "The strongest bonds, judged by their lengths, form separate C₁₀H₉ON and H₂O groups, and the shortest contact between those is H–O at 1.74 Å. That joins two of one kind of part, and not parts of different kinds. Between atoms other than H it is O–O at 2.72 Å.", "No moments survive from a start with parallel spins.", "The band gap is indirect, from the zone-boundary point k = (0, 0, 0.5) to the zone-boundary point k = (0.5, 0.5, −0.5). The least direct gap lies at the zone-boundary point k = (0, 0, 0.5). Here k is in the reciprocal axes of the conventional cell."]}, "run_times": {"relaxation_and_ground_state": ["The learned potential PET-MAD, first guess at the structure, which DFT may not use (54 atoms): 36 s on 4 vCPUs (Intel Xeon).", "r²SCAN+rVV10 single point, 2 runs (54 atoms, spin-polarised): 21 s (24 k-points) and 24 s (36 k-points) on 16 vCPUs (Intel Xeon).", "r²SCAN+rVV10 relaxation, 4 runs (54 atoms): from 11 s (36 k-points, 2 steps) to 32 s (24 k-points, 15 steps) on 16 vCPUs (Intel Xeon), summing to 92 s.", "r²SCAN+rVV10 single point with band energies, 2 runs (54 atoms, 36 k-points): 21 s (bands at 30 k-points) and 23 s (bands at 69 k-points) on 16 vCPUs (Intel Xeon).", "Together these used 51 vCPU-minutes."]}}